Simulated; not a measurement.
{"material": "amorphous TiO₂", "defect": "Zr in place of Ti", "method": "These results are calculated by density functional theory, in the hybrid HSE06 unless a key names another functional. The film is modelled by 6 periodic cells, with no surface, which were chosen from 8 for a low energy and a wide gap. First the learned potential PET-MAD-S 1.6 quenched them from the melt at about 50 K/ps, with springs to keep hot anions from pairing. r²SCAN then aged each by keeping whichever of over 100 local disturbances lowered it, and r²SCAN+rVV10 relaxed it to zero stress. Plain r²SCAN then relaxed its atoms once more. Each site is a random Ti atom of a cell. The film only relaxes about the defect, and isn't melted or annealed with it, so an impurity that was there during growth may be bonded otherwise. Our plane-wave PAW DFT code relaxed each charge at fixed volume and spin, first in r²SCAN (500 eV) from distorted starts and from the neighbouring charges' structures, and then in HSE06 (450 eV) from the best of those, at Γ. Spin–orbit coupling and zero-point motion are left out. Charged cells have Kumagai and Oba's correction, and vertical levels that of Gake et al., both in our own code, with the film's dielectric constants from perturbation theory in r²SCAN, at Γ in one to three of its cells.", "known_error": "In our tests, mostly on vacancies, H and main-group guests in oxides and nitrides, a site's thermodynamic level in HSE06 moved by 0.05 eV in VASP at the same structures (root mean square), by 0.2 in a cell four times as large, and by 0.2 with 60% more starts, which moved a mean of six sites by 0.1. Most hardly moved, and a few by 1 eV or more. Those starts moved HSE06's vertical levels by 0.4 eV, and formation energies in both HSE06 and r²SCAN by 0.2, apart from two sites in Si₃N₄. Where we compared them, HSE06's gaps of such cells lay from about 1.5 eV under measured ones (SiO₂ and AlN) to about 1 over (Nb₂O₅), so whether a level near an edge is in a real film's gap isn't settled.", "check_against_measurements": "In HSE06, eleven vertical levels in amorphous oxides were 0.9 eV from measured absorption, photoemission and detrapping energies (root mean square), which misses our bar of 0.6, though an absorption also has the attraction that these leave out. The error in a change was 1.2 eV, against 2.1 for predicting none. HSE06's thermodynamic levels in two silicate glasses failed against redox potentials in melts: under 80% of pairs were in order, and changes were worse than predicting none. A melt compensates each charge and these cells don't, and the errors follow the defect's charge, by about 1 eV for each unit.", "definitions": "A level is the Fermi level at which two relaxed charges are equal in energy, whatever barrier lies between them. A vertical level keeps the atoms of its first charge, and has no attraction between electron and hole. Each method's edges are its own highest filled and lowest empty levels of the same cell with nothing added. They can be tail states, and they and the film's own traps can lie on the miscoordinated atoms that a fast quench leaves. U is the level at which a charge gains an electron less that at which it loses one. It is given only at sites where every carrier is on or beside the defect, and the spin on the Zr changes in both steps with no bond between anions made or broken, so its mean needn't be the difference of the mean levels. A carrier counts as spread if under about half of it lies in a sphere of 15 atoms' volume. So small a cell can't hold a shallow, hydrogen-like state. A state with no unpaired electron is spin-restricted. Each method has its own state of each charge, which is the lowest that it found, except that one with a spread carrier has to be 0.7 eV lower to count, and one with a carrier trapped elsewhere 0.5 eV. Charges that weren't tried can be lower, as the film itself can trap further carriers. A bond is any contact within 0.45 Å of the covalent radii's sum that no third atom bridges at over 80°. Formation energies have the Fermi level at the method's own valence edge, and exchange atoms with ω-Zr and ω-Ti. They leave out what the glass itself gained, where undoing the defect shows a gain. If the Zr held all the change, its formal valence would be the charge plus 4. An atom's spin or share is that in its Voronoi cell.", "charges_tried": ["+1", "0", "−1"], "site": "5 of 6", "place_angstrom": [2.43, 2.4, 7.66], "bonds_of_the_Ti_that_was_there_in_r2scan": "O at 1.80, O at 1.83, O at 1.91, O at 1.95, O at 2.05 Å", "the_host_cells_atoms_by_number_of_bonds_in_r2scan": {"O": {"2": 16, "3": 49, "4": 7}, "Ti": {"5": 12, "6": 21, "7": 3}}, "structure_before_relaxing_made_from_the_r2scan_host": {"lattice_angstrom": [[10.598, 0.088, -0.123], [0.089, 10.547, -0.091], [-0.128, -0.089, 11.126]], "positions_angstrom": {"O1": [3.13, 9.48, 5.54], "O2": [3.75, 8.34, 9.42], "O3": [0.63, 1.91, 8.08], "O4": [7.34, 2.26, 3.4], "O5": [7.53, 2.37, 9.15], "O6": [6.27, 10.16, 5.37], "O7": [8.81, 9.53, 0.02], "O8": [8.12, 7.13, 4.63], "O9": [8.92, 0.26, 5.01], "O10": [9.63, 1.46, 10.42], "O11": [5.44, 4.07, 9.72], "O12": [1.95, 5.38, 2.14], "O13": [6.67, 7.08, 6.96], "O14": [5.39, 8.2, 3.67], "O15": [3.64, 4.04, 0.66], "O16": [0.79, 0.66, 3.8], "O17": [9.02, 5.43, 6.49], "O18": [6.1, 1.52, 6.97], "O19": [10.34, 7.64, 5.94], "O20": [7.91, 5.31, 10.35], "O21": [2.17, 3.1, 3.22], "O22": [5.11, 6.12, 11.08], "O23": [2.23, 6.89, 5.01], "O24": [5.13, 3.42, 3.04], "O25": [3.52, 4.98, 4.67], "O26": [7.21, 5.79, 2.03], "O27": [8.35, 9.03, 6.47], "O28": [0.64, 10.0, 6.58], "O29": [6.01, 10.56, 2.42], "O30": [3.5, 0.93, 7.66], "O31": [9.66, 4.08, 8.82], "O32": [0.9, 4.98, 6.38], "O33": [2.56, 6.31, 10.87], "O34": [4.18, 6.16, 2.51], "O35": [1.37, 2.35, 0.89], "O36": [4.38, 1.67, 1.07], "O37": [5.25, 1.43, 9.38], "O38": [9.12, 7.21, 8.45], "O39": [0.69, 5.95, 9.11], "O40": [3.6, 5.98, 8.48], "O41": [7.16, 1.04, 0.64], "O42": [3.0, 0.09, 2.86], "O43": [9.89, 7.13, 0.0], "O44": [0.43, 8.78, 4.14], "O45": [6.05, 5.76, 4.3], "O46": [0.76, 10.27, 1.14], "O47": [2.78, 3.23, 9.5], "O48": [1.81, 7.35, 7.38], "O49": [5.58, 9.85, 10.35], "O50": [8.08, 4.43, 4.51], "O51": [7.53, 10.13, 8.44], "O52": [6.28, 7.63, 9.26], "O53": [3.29, 3.84, 7.0], "O54": [4.33, 6.8, 6.23], "O55": [10.52, 4.6, 0.42], "O56": [8.95, 1.49, 7.19], "O57": [2.75, 0.55, 10.2], "O58": [6.61, 8.27, 1.22], "O59": [4.0, 8.55, 0.94], "O60": [9.91, 2.73, 2.27], "O61": [2.97, 8.24, 3.13], "O62": [1.12, 8.0, 1.58], "O63": [0.93, 8.61, 9.83], "O64": [8.27, 8.79, 3.0], "O65": [1.73, 1.91, 5.9], "O66": [6.5, 4.29, 7.0], "O67": [9.08, 0.44, 2.24], "O68": [4.9, 9.3, 7.54], "O69": [9.97, 2.68, 5.0], "O70": [6.81, 3.5, 1.24], "O71": [4.1, 1.34, 4.84], "O72": [-0.13, 4.94, 3.57], "Ti73": [7.53, 0.26, 6.55], "Ti74": [-0.62, 4.42, 5.19], "Ti75": [2.81, 5.58, 6.51], "Ti76": [0.62, 4.04, 2.14], "Ti77": [2.39, 1.54, 4.17], "Ti78": [2.83, 2.16, 11.14], "Ti79": [10.36, 1.41, 0.96], "Ti80": [6.63, 4.93, 0.08], "Ti81": [4.56, 0.14, 6.1], "Ti82": [7.0, 7.32, 3.13], "Ti83": [5.91, 1.85, 1.92], "Ti84": [4.88, 7.5, 7.9], "Ti85": [9.0, 1.65, 3.63], "Ti86": [9.2, 8.66, 4.8], "Ti87": [9.77, 5.48, 10.18], "Ti88": [9.52, 2.36, 8.8], "Ti89": [4.16, 10.36, 9.14], "Ti90": [1.58, 8.54, 5.8], "Ti91": [3.72, 4.79, 10.17], "Ti92": [6.8, 0.66, 9.95], "Ti93": [6.84, 4.29, 3.14], "Ti94": [7.78, 9.87, 1.47], "Ti95": [1.46, 9.57, 2.8], "Ti96": [2.67, 6.98, 1.54], "Ti97": [10.57, 8.75, 0.02], "Ti98": [10.46, 6.39, 7.28], "Ti99": [7.19, 5.58, 5.88], "Ti100": [4.5, 9.42, 2.48], "Ti101": [0.01, 1.09, 6.36], "Ti102": [2.07, 7.3, 9.3], "Ti103": [7.72, 8.19, 8.07], "Ti104": [3.97, 6.92, 4.31], "Ti105": [6.11, 2.94, 8.19], "Ti106": [3.55, 4.41, 2.94], "Ti107": [5.35, 7.99, 10.91], "Zr108": [2.43, 2.4, 7.66]}}, "gap_in_hse06_ev": 4.22, "gap_in_r2scan_ev": 2.98, "levels": [{"charges": "+1/0", "above_valence_edge_in_hse06_ev": 0.78, "below_conduction_edge_in_hse06_ev": 3.44, "above_valence_edge_in_r2scan_ev": 0.12, "notes_on_hse06": ["Here the spin changes on the atoms beside the Zr, and hardly on the Zr itself."]}, {"charges": "0/−1", "above_valence_edge_in_hse06_ev": 3.64, "below_conduction_edge_in_hse06_ev": 0.58, "above_valence_edge_in_r2scan_ev": 2.92, "notes_on_hse06": ["Here a carrier lies mainly on the film's atoms beyond the defect's first neighbours at charge −1, in a trap that the film has anyway or that the defect made."]}], "vertical_levels": [{"from_charge": "+1", "to_charge": "0", "above_valence_edge_in_hse06_ev": 2.25, "below_conduction_edge_in_hse06_ev": 1.97}], "states_in_hse06": [{"charge": "+1", "unpaired_electrons": 1, "carriers": "on or beside the defect", "lowest_of_the_charges_tried_at_fermi_levels": "below 0.78 eV", "formation_energy_in_r2scan_ev": -0.98, "correction_included_in_hse06_ev": 0.14, "bonds_of_the_added_Zr": "O at 1.95, O at 1.97, O at 2.07, O at 2.13, O at 2.17, O at 2.27 Å", "atoms_with_most_spin": [{"atom": "O53", "spin": 0.88, "from_the_added_atom_angstrom": 2.2, "bonds": "Ti at 2.02, Zr at 2.17 Å"}], "other_minima": [{"uncorrected_energy_over_this_in_hse06_ev": -0.39, "unpaired_electrons": 1, "carriers": "some trapped elsewhere in the film"}, {"uncorrected_energy_over_this_in_hse06_ev": 0.28, "unpaired_electrons": 1, "carriers": "some trapped elsewhere in the film"}], "unpaired_electrons_tried_in_either_method": [1], "starts": {"HSE06": 4, "r²SCAN": 9}, "largest_force_ev_per_angstrom": 0.027, "relaxed_positions_of_atoms_that_moved_over_0.15_angstrom": {"O1": [3.2, 9.21, 5.42], "O3": [0.53, 1.69, 8.14], "O18": [6.3, 1.69, 6.91], "O30": [3.57, 0.61, 7.49], "O31": [9.75, 3.98, 8.89], "O37": [5.24, 1.45, 9.21], "O47": [2.77, 3.42, 9.56], "O53": [3.42, 3.86, 7.11], "O57": [2.75, 0.86, 9.83], "O68": [5.04, 9.22, 7.52], "Ti81": [4.47, -0.15, 5.98], "Zr108": [2.42, 2.13, 7.98]}}, {"charge": "0", "unpaired_electrons": 0, "lowest_of_the_charges_tried_at_fermi_levels": "above 0.78 eV and below 3.64 eV", "formation_energy_in_r2scan_ev": -0.86, "bonds_of_the_added_Zr": "O at 1.97, O at 1.99, O at 2.01, O at 2.11, O at 2.15, O at 2.36 Å", "unpaired_electrons_tried_in_either_method": [0], "starts": {"HSE06": 1, "r²SCAN": 8}, "largest_force_ev_per_angstrom": 0.026, "relaxed_positions_of_atoms_that_moved_over_0.15_angstrom": {"O1": [3.24, 9.07, 5.41], "O18": [6.42, 1.77, 6.88], "O28": [0.76, 9.97, 6.48], "O30": [3.57, 0.62, 7.45], "O37": [5.26, 1.47, 9.16], "O47": [2.77, 3.45, 9.62], "O57": [2.79, 0.9, 9.83], "O71": [4.01, 1.13, 4.85], "Ti75": [2.79, 5.41, 6.4], "Ti78": [2.88, 2.31, 11.18], "Ti81": [4.43, -0.22, 5.97], "Ti90": [1.47, 8.37, 5.78], "Ti91": [3.82, 4.92, 10.22], "Zr108": [2.5, 2.24, 7.91]}}, {"charge": "−1", "unpaired_electrons": 1, "carriers": "some trapped elsewhere in the film", "lowest_of_the_charges_tried_at_fermi_levels": "above 3.64 eV", "formation_energy_in_r2scan_ev": 2.06, "correction_included_in_hse06_ev": -0.07, "bonds_of_the_added_Zr": "O at 1.97, O at 1.99, O at 2.00, O at 2.11, O at 2.16, O at 2.33 Å", "atoms_with_most_spin": [{"atom": "Ti93", "spin": 0.79, "from_the_added_atom_angstrom": 6.7, "bonds": "O at 1.93, O at 1.98, O at 2.03, O at 2.10, O at 2.13, O at 2.15 Å"}], "unpaired_electrons_tried_in_either_method": [1], "starts": {"HSE06": 2, "r²SCAN": 9}, "largest_force_ev_per_angstrom": 0.031, "relaxed_positions_of_atoms_that_moved_over_0.15_angstrom": {"O1": [3.23, 9.12, 5.42], "O2": [3.65, 8.45, 9.32], "O18": [6.46, 1.8, 6.89], "O24": [5.03, 3.29, 2.99], "O28": [0.78, 9.97, 6.48], "O30": [3.61, 0.67, 7.44], "O31": [9.78, 3.97, 8.89], "O36": [4.43, 1.62, 0.92], "O37": [5.28, 1.51, 9.16], "O40": [3.69, 6.05, 8.67], "O47": [2.8, 3.46, 9.62], "O57": [2.79, 0.91, 9.79], "O66": [6.45, 4.46, 7.07], "O71": [4.02, 1.16, 4.85], "Ti75": [2.77, 5.42, 6.32], "Ti78": [2.9, 2.31, 11.17], "Ti81": [4.44, -0.2, 5.97], "Ti90": [1.49, 8.36, 5.77], "Ti91": [3.86, 4.93, 10.21], "Zr108": [2.51, 2.26, 7.91]}}]}